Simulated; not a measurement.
{"formula": "K2Cu2Cl5", "space_group": "Ima2", "property": "plasma frequency and Fermi velocity", "method": {"name": "r²SCAN+U+rVV10 (U = 3 eV on Cu)", "program": "The DFT code and BoltzTraP2 26.3.1", "known_error": "In our tests on 28 metals, its plasma frequencies missed the measured ones by 13% in the median and were mostly too high, most of all in the magnets Fe and FeSn, at 1.7 and 2.6 times the measured."}, "notes": ["BoltzTraP2 interpolated the bands from 4283 irreducible k-points. The sums over the Fermi surface are at 300 K, without spin–orbit coupling. The plasma frequency is Drude's, unscreened. All electrons are taken to have one mean free path λ, which isn't calculated. Correlations that make electrons heavier are left out.", "These figures depend on the U, and this method can leave a real Mott insulator metallic.", "These are the figures of the magnetic order that is given, and can change much with that order.", "The remaining notes are on the crystal's structure and ground state.", "r²SCAN+U+rVV10 can choose the wrong magnetic order, or give one to a crystal that really has none."], "caution": "Some of these results are doubtful; see the notes after them.", "values": {"plasma_frequency_eV": 1.62, "rms_fermi_velocity_1e5_m_per_s": 2.98, "resistivity_times_mean_free_path_1e-16_ohm_m2": 84.3, "lowest_plasma_frequency_eV": 0.18, "highest_plasma_frequency_eV": 2.0, "resistivity_times_mean_free_path_along_best_axis_1e-16_ohm_m2": 47.3, "resistivity_times_mean_free_path_along_worst_axis_1e-16_ohm_m2": null, "spin_polarisation_of_current_percent": 2}, "structure": {"cell": {"a": 20.353, "b": 6.573, "c": 6.585}, "sites": [["K", "8c", 0.1087, 0.005, 0], ["Cu", "4a", 0, 0, 0.4974], ["Cu", "4b", 0.25, 0.5829, 0.0436], ["Cl", "4b", 0.25, 0.5921, 0.4028], ["Cl", "8c", 0.001, 0.7494, 0.2479], ["Cl", "8c", 0.1451, 0.011, 0.4864]], "relaxed_in": "r²SCAN+U+rVV10 (U = 3 eV on Cu)", "starting_structure": "a calculated one from the Alexandria database"}, "ground_state": {"method": "r²SCAN+U+rVV10", "program": "dft", "energy_above_hull_meV_per_atom": 17, "magnetic_order": "ferromagnetic", "kind_of_order_is_decided_in_this_method": false}, "notes_on_the_results": {"notes": ["The plasma frequency is 2.00 eV along b, 1.95 along c and 0.18 along a, with a root mean square of 1.62.", "The resistivity times λ is 47.3 × 10⁻¹⁶ Ω m² along c, 73.0 along b and 1300 along a, with a harmonic mean of 84.3. A product of over 999 isn't given as a value, since it is only rough, and the k-mesh's noise can make it far too low.", "The mean plasma frequency is 1.16 eV for the majority spin and 1.13 eV for the minority spin, which add in squares. In these sums the two spins have 0.03 and 0.25 states per eV and atom, with root-mean-square velocities of 6.61 and 2.20 × 10⁵ m/s. With one relaxation time, the current's spin polarisation is 2%, in favour of the majority spin.", "A plasma frequency under 0.2 eV may be mostly the k-mesh's noise.", "The remaining notes are on the crystal's structure and ground state.", "The magnetic order is undecided, since the lowest states are too close to rank with confidence.", "The crystal comes out as a metal with its U, which suits insulators: a U favours moments, and an order of charges or orbitals that would open a gap can be missed."]}, "run_times": {"this_property": ["r²SCAN+U+rVV10 single point with band energies, 25 runs (18 atoms, 288 k-points, spin-polarised): from 84 s (bands at 389 k-points) to 7.6 min (bands at 320 k-points) on 16 vCPUs, summing to 77 min.", "BoltzTraP2, band interpolation and Boltzmann transport, 5 runs (18 atoms, 5 bands): from 3 s (40 irreducible k-points) to 12 s (1,510 irreducible k-points) on 4 vCPUs (AMD EPYC), summing to 26 s.", "BoltzTraP2, band interpolation and Boltzmann transport (18 atoms, 5 bands, 4,283 irreducible k-points): 66 s on 32 vCPUs (AMD EPYC).", "Together these used 21 vCPU-hours."]}}